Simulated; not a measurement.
{"formula": "SrPdCr2O8", "space_group": "P-3", "property": "effective masses", "method": {"name": "r²SCAN without spin–orbit coupling or phonons, as the bare bands' conductivity masses, averaged over each edge's carriers at 300 K", "program": "The DFT code and BoltzTraP2 26.3.1"}, "notes": ["A carrier's mass is the harmonic mean over directions.", "The distance to the next band is the least at one k-point, among the states within 0.1 eV of the edge.", "A density-of-states mass is that of one band with both spins which would hold as many carriers.", "The moments are held in their order, which a real crystal may have lost at 300 K. Another order, even of nearly the same energy, can halve or double a heavy mass.", "Coordinates of k are in the reciprocal axes of the conventional cell.", "The remaining notes are on the crystal's structure and ground state.", "r²SCAN can choose the wrong magnetic order, or give one to a crystal that really has none."], "caution": "Some of these results are doubtful; see the notes after them.", "values": {"electron_mass_mₑ": 4.7, "electron_masses_by_direction_mₑ": {"in the ab plane": 3.3, "along c": 36}, "electron_density_of_states_mass_mₑ": 11, "effective_density_of_conduction_states_at_300_K_per_cm3": 8.7e+20, "conduction_bottom_at": "near k = (0.38, −0.17, 0.17)", "distance_to_the_next_conduction_band_of_its_spin_eV": 0.03, "distance_to_the_conduction_bottom_of_the_other_spin_eV": 0.51, "hole_mass_mₑ": 4.9, "hole_masses_by_direction_mₑ": {"in the ab plane": 4.9, "along c": 4.8}, "hole_density_of_states_mass_mₑ": 5.6, "effective_density_of_valence_states_at_300_K_per_cm3": 3.3e+20, "valence_top_at": "L", "distance_to_the_next_valence_band_of_its_spin_eV": 0.0, "distance_to_the_valence_top_of_the_other_spin_eV": 0.62}, "structure": {"cell": {"a": 5.335, "c": 7.07}, "sites": [["Sr", "1a", 0, 0, 0], ["Pd", "1b", 0, 0, 0.5], ["Cr", "2d", "1/3", "2/3", 0.2311], ["O", "2d", "1/3", "2/3", 1.0019], ["O", "6g", 0.0964, 0.3356, 0.3013]], "relaxed_in": "r²SCAN", "starting_structure": "a calculated one from the Alexandria database"}, "ground_state": {"method": "r²SCAN", "program": "dft", "energy_above_hull_meV_per_atom": 65, "magnetic_order": "ferromagnetic", "kind_of_order_is_decided_in_this_method": false}, "notes_on_the_results": {"notes": ["The gap of these bands, 1.24 eV, is well under HSE06's, 2.49, so their edges may be other states than the real ones, or have other shapes.", "The remaining notes are on the crystal's structure and ground state.", "The magnetic order is undecided, since the lowest states are too close to rank with confidence.", "The gap depends on the order: in r²SCAN and on the same k-points, another state, with opposed spins and no net moment, has a gap that is 0.05 eV wider.", "Without a U, the gap in r²SCAN of a compound with moments on an open d shell can be several times too narrow."], "on_the_method": {"known_error": "We have no test on magnets or on bands as narrow as its electrons' and holes', whose masses depend strongly on the functional, and whose real carriers often hop as small polarons."}}, "run_times": {"this_property": ["r²SCAN single point with band energies, 5 runs (12 atoms, 294 k-points, spin-polarised): from 9 s (bands at 1 k-point) to 19 s (bands at 320 k-points) on 16 vCPUs (AMD EPYC), summing to 74 s.", "BoltzTraP2, band interpolation and Boltzmann transport (12 atoms, 4 bands, 325 irreducible k-points): 4 s on 4 vCPUs (Intel Xeon).", "Together these used 20 vCPU-minutes."]}}